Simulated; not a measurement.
{"formula": "Ba3SrRu2O9", "space_group": "C2/c", "property": "band gap", "method": {"name": "HSE06, without phonons or spin–orbit coupling", "program": "dft", "known_error": "In our one test on a magnet of a 4d or 5d metal HSE06's gap was about 2 eV wider than the measured one, and in 44 magnetic insulators of 3d metals it missed by 0.7 eV on average."}, "notes": ["Excitations within a partly filled d shell can absorb light far below this gap.", "Coordinates of k are in the reciprocal axes of the conventional cell.", "The remaining notes are on the crystal's structure and ground state.", "r²SCAN can choose the wrong magnetic order, or give one to a crystal that really has none."], "caution": "The crystal's structure or ground state is in some doubt; see the notes after the results.", "structure": {"cell": {"a": 5.999, "b": 10.322, "c": 15.073, "beta": 92.1}, "sites": [["Ba", "4e", 0, 0.0071, 0.25], ["Ba", "8f", 0.01, 0.3346, 0.6025], ["Sr", "4a", 0, 0, 0], ["Ru", "8f", 0.0224, 0.3333, 0.1608], ["O", "4e", 0, 0.485, 0.25], ["O", "8f", 0.0492, 0.1759, 0.0995], ["O", "8f", 0.1785, 0.4057, 0.4241], ["O", "8f", 0.222, 0.2613, 0.2638], ["O", "8f", 0.2249, 0.0935, 0.8908]], "relaxed_in": "r²SCAN", "starting_structure": "a calculated one from the Materials Project"}, "values": {"band_gap_eV": 2.81, "gap_type": "direct", "valence_top_at": "zone-boundary point k = (0.5, 0.5, 0)", "conduction_bottom_at": "zone-boundary point k = (0.5, 0.5, 0)", "least_direct_gap_eV": 2.81}, "ground_state": {"method": "r²SCAN", "program": "dft", "energy_above_hull_meV_per_atom": 0, "band_gap_eV": 1.49, "magnetic_order": "antiferromagnetic"}, "notes_on_the_results": {"notes": ["The conduction bands are as low at the zone-boundary point k = (0.5, 0.5, −0.5), to within 0.01 eV.", "The remaining notes are on the crystal's structure and ground state.", "The ground state leaves out spin–orbit coupling, which is strong on Ru, and can change or remove the moments, and with them the order and any gap."]}, "run_times": {"this_property": ["HSE06 single point with band energies (30 atoms, 24 k-points, bands at 2 k-points, spin-polarised): 2.8 min on 16 vCPUs (AMD EPYC)."]}}